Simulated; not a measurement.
{"step": "Ta(NH2)Br5* → Ta(NH)Br5* + H*", "face": "ε-TaN(10-11)", "about": "Part of a network of reactions for the thermal atomic layer deposition of TaN on itself. The slab was cut from the crystal at rev-vdW-DF2's lattice (a = 5.210, c = 2.913 Å), and is 9.2 Å thick, with its lowest 58% of atoms held and N outermost. In rev-vdW-DF2 it had the lowest surface energy of 12 endings with the film's own formula, of 4 low-index faces that aren't polar, each in its smallest cell. In rev-vdW-DF2's tests of this slab with Cl, CO and an adatom, a finer k-mesh than the energies' moved an energy of adsorption by up to 0.02 eV (0.7%), a wider cell (where the site was the same) by 0.006 eV (0.3%), and more held layers by 0.03 eV (1.1%), where the percentages are of those energies' mean size. Vibrations are taken on a rigid slab, so by the reduced mass the stretch of a bond to one of its N, other than H's, can be a quarter or more too low. The film is taken to be this form of the crystal, though it may grow in another, or be amorphous.", "method": "Plane-wave PAW DFT in our DFT code. rev-vdW-DF2 made the structures and vibrations, from starts that learned potentials proposed, and r²SCAN+rVV10, optB88-vdW and RPBE are single points on those structures. optB88-vdW is close kin to rev-vdW-DF2, so their agreement shows little, and RPBE has no dispersion, so it binds large fragments too weakly. A star marks what is adsorbed. Each fragment is alone in its cell on a clean face, where a film that grows is crowded and rough. Energies are electronic, with no zero-point energy unless they say so. The slab is Ta48N48, with its lowest 56 atoms held, in a cell of 1.12 nm² by 27.5 Å, with a dipole correction. Its k-mesh is 2×2 shifted for structures and 3×3 shifted for energies, which are extrapolated from a Gaussian smearing of 0.2 eV. Each energy had a search for lower electronic states. rev-vdW-DF2's also tested for a magnet, and the other methods have spin only where it found one. Wavenumbers are with the slab held still, so by the reduced mass the stretch of a bond to one of its atoms is too low, by up to about half where that atom is much the lighter. Reactants and products are each at their lowest found, and apart, from runs that aren't among those timed here. Atoms count as bonded within 1.22 times the sum of their covalent radii plus 0.1 Å, and hollows of different stacking aren't told apart.", "search": "The learned potential PET-MAD began 36 scans and 80 guesses with the bonds half made, and refined the lowest, which it also tried at 24 other places. Another learned potential climbed from 32 copies of the lowest tops. A second search began from a low pose of Ta(NH2)Br5* that DFT had relaxed, and DFT also tried pulling that apart. DFT tried 4 of the lowest paths, and a lower one may exist. Moves between sites and conformers are taken to be faster than the step. One calculator jumped between all these structures, which is the likely cause of any warning on its trajectory's energy.", "known_errors": ["Against 15 barriers of small molecules on Ru, Rh, Ir and NiAl, derived from measurements (three are those of functionals that match molecular beams, one of them RPBE), the mean absolute error was 0.41 eV (46% of the mean size) in rev-vdW-DF2, 0.50 (55%) in r²SCAN+rVV10, 0.35 (39%) in optB88-vdW and 0.16 (18%) in RPBE. On average rev-vdW-DF2 put the 7 from the gas 0.56 eV (77%) too low, the 5 splittings on the surface 0.29 eV (31%) too low and the 3 recombinations 0.28 eV (22%) too high. In rev-vdW-DF2, 29 differences between them of over 0.2 eV (0.87 on average) were 58% off, and 86% had the right sign. So rev-vdW-DF2 missed our pass mark (0.2 eV and 25%, with differences under 50% off and 85% right in sign). RPBE met it. Trends between faces are barely tested. No measured case had a halogen, a precursor or a large ligand, or was on Mo or a silicide.", "In all 26 whole reactions that were checked against tabulated enthalpies (of metal halides, carbonyls and RuO₄), all four methods put the way from the gaseous precursor to the film too far uphill, by a mean 1.6 to 1.9 eV a molecule (47% to 57% of the mean size). Their spread doesn't show this error, and how it's shared among the steps is unknown.", "A random 162 steps were searched again on PET-MAD alone, about three times as hard and from another seed. In rev-vdW-DF2 its top was over 0.1 eV lower (about 14% of a typical barrier) in 24, and that much higher in 11. Only 10 of the lower ones were converged saddles that lead to the products, and those were at most 0.5 eV lower.", "As a test of the program alone, VASP made r²SCAN+rVV10 single points on the same structures for 1099 steps of smaller fragments without spin. Its barriers differed from our DFT code's by a mean 0.004 eV (0.6% of their mean size), and by at most 0.03."], "outcome": "The top is a saddle that was converged on DFT's forces, with a negative curvature along its mode. DFT relaxations from its two sides gave the structures before and after it. Those could stop at 0.05 eV/Å, so either may be a shelf and no true minimum.", "top_above_the_reactants_eV": {"rev-vdW-DF2": 0.7, "r²SCAN+rVV10": 0.88, "optB88-vdW": 0.78, "RPBE": 0.93, "range": "0.23 eV, 28% of their mean size (0.18 eV without RPBE)"}, "reaction_energy_eV": {"rev-vdW-DF2": -1.68, "r²SCAN+rVV10": -1.54, "optB88-vdW": -1.6, "RPBE": -1.02, "range": "0.66 eV, 45% of their mean size (0.14 eV without RPBE)", "signs": "agree"}, "rates": {"about": "By transition-state theory, at kT/h over the highest in free energy of the top and the two sides, with no tunnelling, diffusion or count of equivalent paths. Where two fragments meet, a constant is per site, and is to be multiplied by both coverages. The adsorbate's atoms vibrate harmonically on a rigid slab, with imaginary modes and those under 50 cm⁻¹ raised to that, which understates the entropy of what is loosely bound.", "°C": [200, 300, 400], "forward": {"rev-vdW-DF2_zero_point_change_to_the_top_eV": -0.11, "rev-vdW-DF2_prefactor_over_the_top_at_300_°C_per_s": "3.9e+11", "log10_rate_constant_per_s": {"rev-vdW-DF2": [5.3, 6.4, 7.2], "r²SCAN+rVV10": [3.5, 4.9, 5.8], "optB88-vdW": [4.5, 5.7, 6.6], "RPBE": [2.9, 4.4, 5.4], "range": [2.4, 2.0, 1.8], "range_without_RPBE": [1.8, 1.5, 1.4]}}, "backward": {"rev-vdW-DF2_zero_point_change_to_the_top_eV": -0.06, "rev-vdW-DF2_prefactor_over_the_top_at_300_°C_per_s": "3.8e+13", "log10_rate_constant_per_s": {"rev-vdW-DF2": [-11.2, -6.8, -3.7], "r²SCAN+rVV10": [-11.6, -7.2, -4.0], "optB88-vdW": [-11.3, -6.9, -3.8], "RPBE": [-6.7, -3.1, -0.5], "range": [4.9, 4.1, 3.5], "range_without_RPBE": [0.4, 0.4, 0.3]}}}, "in_rev-vdW-DF2": {"apart": {"Ta(NH2)Br5*": "Br to 1 Ta; Br to 2 Ta (×2)", "Ta(NH)Br5*": "Ta to 4 Ta; Br to 1 Ta (×3); N to 2 Ta", "H*": "H to 2 Ta"}, "along_the_path": {"before": {"eV_against_the_top_on_the_structures_mesh": -0.16, "parting_N7–H9_Å": 1.06, "bonded": "Br to 2 Ta; Br to 1 Ta; N to 2 Ta; H to 1 Ta"}, "top": {"eV_against_the_top_on_the_structures_mesh": 0.0, "parting_N7–H9_Å": 1.26, "bonded": "Br to 2 Ta; Br to 1 Ta; N to 2 Ta; H to 1 Ta"}, "after": {"eV_against_the_top_on_the_structures_mesh": -1.19, "parting_N7–H9_Å": 2.58, "bonded": "Ta to 1 Ta; Br to 2 Ta; Br to 1 Ta; N to 2 Ta; H to 1 N"}}, "at_the_top": {"bonds_to_the_slab_Å": {"Br5–Ta(s)": [2.79, 3.18], "Br6–Ta(s)": [2.65], "N7–Ta(s)": [2.3, 2.54], "H9–Ta(s)": [2.08]}, "own_bonds_Å": {"Ta1–Br2": 2.46, "Ta1–Br3": 2.46, "Ta1–Br4": 2.45, "Ta1–Br5": 2.77, "Ta1–Br6": 2.69, "Ta1–N7": 2.1, "N7–H8": 1.04, "N7–H9": 1.26}, "bader_charge_e": -0.91, "bader_charges_e": {"Ta1": 2.12, "Br2": -0.46, "Br3": -0.45, "Br4": -0.45, "Br5": -0.55, "Br6": -0.52, "N7": -1.37, "H8": 0.34, "H9": 0.44}, "work_function_eV": {"clean": 4.28, "with_it": 4.79}, "d_band_centre_of_the_bonded_atoms_when_clean_eV": 0.9, "moment_of_the_cell_μB": 0.3, "largest_move_of_a_slab_atom_Å": 0.16, "wavenumbers_cm-1": "1216i 22 28 30 43 50 64 67 77 89 95 119 129 146 159 162 234 240 243 325 388 566 668 999 1295 1452 3204", "structure_Å": "Ta1 0.00 0.00 2.90; Br2 1.61 -1.75 3.54; Br3 -1.58 -0.19 4.78; Br4 1.45 1.84 3.60; Br5 -1.57 -1.99 1.79; Br6 -1.74 1.82 1.94; N7 0.57 0.07 0.88; H8 1.49 0.52 1.03; H9 0.93 -1.14 0.74; Ta(s) -2.75 -0.72 -0.87; Ta(s) -0.55 -3.22 -0.49; Ta(s) -0.55 1.95 -0.42; Ta(s) 0.78 -0.69 -1.29"}}, "run_times": ["a search for a fragment's poses with the learned potential PET-MAD (105 atoms): 924 s on 16 vCPUs (Intel Xeon).", "a search for a step's saddles with the learned potential PET-MAD, 2 runs (105 atoms): 3,640 to 6,601 s each on 16 vCPUs (Intel Xeon).", "rev-vdW-DF2 search for a saddle and its ends in our DFT code, with the learned potential PET-MAD choosing the steps, 4 runs (105 atoms): 1,311 to 32,022 s each on 16 vCPUs (AMD EPYC, Intel Xeon).", "rev-vdW-DF2 relaxation of a slab in our DFT code (96 atoms): 72 s on 16 vCPUs (AMD EPYC).", "rev-vdW-DF2 single point on a slab in our DFT code, with a search for lower electronic states, 3 runs (96 to 105 atoms): 88 to 5,975 s each on 16 vCPUs (AMD EPYC, Intel Xeon).", "r²SCAN+rVV10 single point on a slab in our DFT code, with a search for lower electronic states (96 atoms): 280 s on 16 vCPUs (AMD EPYC).", "optB88-vdW single point on a slab in our DFT code, with a search for lower electronic states (96 atoms): 127 s on 16 vCPUs (Intel Xeon).", "RPBE single point on a slab in our DFT code, with a search for lower electronic states (96 atoms): 103 s on 16 vCPUs (Intel Xeon).", "searches for saddles and their ends with a learned potential, and not DFT (105 atoms): 44 s on one shared H100.", "rev-vdW-DF2 relaxation of a held top in our DFT code, with the learned potential PET-MAD choosing the steps (105 atoms): 386 s on 16 vCPUs (Intel Xeon).", "r²SCAN+rVV10 single point on a slab in our DFT code, with a search for lower electronic states (105 atoms): 3,158 s on 32 vCPUs (Intel Xeon).", "optB88-vdW single point on a slab in our DFT code, with a search for lower electronic states (105 atoms): 1,282 s on 32 vCPUs (Intel Xeon).", "RPBE single point on a slab in our DFT code, with a search for lower electronic states (105 atoms): 1,653 s on 32 vCPUs (Intel Xeon).", "rev-vdW-DF2 force constants of an adsorbate by finite differences in our DFT code, 2 runs (105 atoms): 941 to 1,074 s each on 16 vCPUs (AMD EPYC, Intel Xeon)."]}